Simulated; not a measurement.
{"formula": "UGe3", "space_group": "Pm-3m", "property": "magnetic ground state among collinear orders", "method": {"name": "r²SCAN", "program": "dft", "known_error": "On compounds of Ce, Yb and the actinides in our tests, it told rightly whether a magnet has a net moment or is an antiferromagnet in 29 of 41, and gave moments to 30 of 43 that have no magnetic order."}, "notes": ["The moments are spins alone, and a site's is that within a sphere whose radius is about 0.4 of its atom's shortest bond.", "The values with spin–orbit coupling rest on a further run, with no atom moved and the spins started along c. All the others leave it out.", "A partly filled 5f shell has several states in r²SCAN, and a calculation can end in one that is up to 0.1 eV per atom above the lowest, with another gap and another ranking of the magnetic orders. In our tests, r²SCAN's volumes for metals with moments on uranium ran from 4% too small to 7% too large.", "The moments on uranium are the spins alone, without the orbital moment, which opposes the spin and is usually as large or larger. The real moments on uranium, and their order, may be quite different, and in many such metals they vanish.", "The fillings of the 5f orbitals in these states weren't compared, so some of the difference between them may not be a coupling of the spins.", "DFT can miss strong correlation in the 5f bands of uranium, so the real states at the Fermi level may be quite different.", "r²SCAN can give a metal moments that are too large, or that the real one lacks, and can choose the wrong order."], "caution": "Some of these results are doubtful; see the notes after them.", "values": {"magnetic_order": "antiferromagnetic", "kind_of_order_is_decided_in_this_method": true, "net_moment_μB_per_formula_unit": 0.0, "site_moments_μB": {"U": [1.79, -1.79], "Ge": [0.04, -0.04, 0.0]}, "with_spin_orbit": {"sizes_of_spin_moments_μB": {"U": 1.54}}, "without_it_on_the_same_k_points": {"sizes_of_spin_moments_μB": {"U": 1.81}}, "list_of_orders": [{"order": "the ground state's order (spins opposed in 1/3 of the U–U pairs at 4.22 Å)", "energy_meV_per_magnetic_atom": -86}, {"order": "spins opposed in 2/3 of the U–U pairs at 4.22 Å", "energy_meV_per_magnetic_atom": -52}, {"order": "parallel spins (1.4 μB on U)", "energy_meV_per_magnetic_atom": 0}, {"order": "no moments", "energy_meV_per_magnetic_atom": 109}]}, "structure": {"cell": {"a": 4.234}, "sites": [["U", "1a", 0, 0, 0], ["Ge", "3c", 0, 0.5, 0.5]], "relaxed_in": "r²SCAN", "starting_structure": "a measured one from the Crystallography Open Database"}, "measured": ["Measurements find no magnetic order (quoted by Alex et al., arXiv:2601.03902, 2026)."], "ground_state": {"method": "r²SCAN", "program": "dft", "energy_above_hull_meV_per_atom": 0}, "notes_on_the_results": {"notes": ["By their coarse meshes of k-points, the list's energies can be several meV off.", "Spins are opposed in 1/3 of the U–U pairs at 4.23 Å and in 2/3 at 5.99 Å. The spins form alternating (100) layers, 4.2 Å apart.", "This is the lowest state found from five collinear starts. The list's distances and energies, per U, are from rougher runs with fewer k-points, on the structure relaxed from parallel spins. With the two compared states relaxed and with the full k-points, this state lies 91 meV per U below parallel spins.", "In its magnetic order, a distortion strains the crystal by up to 0.3%, which is averaged out in the structure that is given."]}}